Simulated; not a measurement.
{"material": "amorphous AlTaO₄ on monolayer MoS₂", "family": "amorphous insulators on monolayer channels", "design": {"channel": "MoS2", "host": "Ta", "guest": "Al", "share": 0.5, "nitrogen": 0}, "what": "one periodic stack of amorphous AlTaO₄ and monolayer MoS₂, with two interfaces", "formula": "Al20Mo12Ta20H8O84S24", "method": "A stack is periodic, with one perfect trigonal prismatic sheet of 12 formula units between the two faces of a film of the insulator. The film was melted and quenched alone by the learned potential PET-MAD, with every mass set to 25 u, and four hydrogens on each face, which extra anions balance (two H₂O in an oxide). Restraints kept it within 21 Å, the anions apart, and each hydrogen on an anion near its face. That potential, with D3's dispersion, laid the sheet on the film and set the stack's height. Then r²SCAN+rVV10 relaxed its atoms for up to about eight steps at Γ, and r²SCAN at one other k-point lined up the sheet and the film's middle by the potentials at their atoms. The insulator's edges are medians over 6 cells of the glass alone, which PET-MAD quenched and r²SCAN relaxed. They are from PBE0 with 1/ε∞ of exact exchange, in one snapshot of PET-MAD's zero-point and 300 K vibrations. The sheet is cut from the 2H crystal, as r²SCAN+rVV10 relaxes that. Its edges are the free sheet's in HSE06, each moved as spin–orbit coupling moves r²SCAN's. The code is our DFT code, but for the crystal, the spin–orbit shifts and the glass's ε∞, which are VASP's.", "check_against_measurements": {"summary": "This method failed its check, against 20 barriers for holes by photoemission on MoS₂ and WS₂ of one or more layers. A change of insulator was 1.31 eV off (root mean square), where 0.5 was allowed and predicting no change gives 1.28. The values were 1.0 eV off, and the worst, one each of TiO₂ and ZnO, 2.5 eV. Three changes of channel on silica were 0.95 eV off, against 0.57. Six conduction edges by internal photoemission were from 0.4 eV too low to 1.4 eV too high. These figures are from before hydrogen was tethered to the anions in the melt. The channel's gap, which the barrier for electrons subtracts, is unchecked, as are the density, the permittivity and the bonds.", "properties": {}}, "caveats": ["The barriers rest on the dipoles of the film's faces, which the potential and the assumed amount of hydrogen set, and the standard errors leave that out. The potential feels no long-range field, and nothing keeps a film unpolarised. So a stack's barriers are for the film's middle, between faces whose own can differ by 2 eV. An insulator that is grown on a sheet may meet it quite differently, and its screening of the sheet's gap isn't included.", "A stack has a gap if r²SCAN gives it over 0.3 eV at its one k-point. The others are averaged in, and the mean is unsound if they are the majority.", "By our own rule, a cell is partly crystallised if its cations' strongest Bragg peak is over half a perfect crystal's. Glassy ones have 0.15 to 0.4 of it, and some lie between.", "The hybrid's gaps of these glasses can miss those of real films by about 2 eV either way. Silica's is 9.9 eV against a measured 8.9 (Afanas'ev and Stesmans, 2000).", "The quick quench leaves defects in some films, such as molecules of water, or silicon with under four anions."], "against_photoemission": "This very pair wasn't compared. In the check's Al₂O₃ on monolayer MoS₂, the insulator's conduction edge over the channel's valence edge is 0.31 eV above one group's measured value, and the barrier for holes is 0.61 eV below one group's measured value. In the check's Al₂O₃ on multilayer MoS₂, the barrier for holes is within 0.1 eV of the median of 2 series of measurements (whose values span 0.0 eV). In the check's Al₀.₅₇Hf₀.₄₃O₁.₇₂ on multilayer MoS₂, the barrier for holes is 0.18 eV below one group's measured value. In the check's Al₀.₇₁Hf₀.₂₉O₁.₆₅ on multilayer MoS₂, the barrier for holes is 0.25 eV below one group's measured value. This design may miss by another amount.", "this_stack": {"electron_barrier_ev": 1.92, "hole_barrier_ev": 2.353, "r2scan_gap_at_one_k_point_ev": 2.119}, "mean_of_all_stacks": {"electron_barrier_ev": 1.552, "hole_barrier_ev": 2.721, "percent_with_a_gap": 100.0}, "partly_crystallised": false, "strongest_bragg_peak_of_the_cations": 0.17, "closest_pair_across_without_hydrogen": {"atoms": "S–O", "angstrom": 3.06}, "hydrogens_on_no_anion": 0, "oxygens_with_two_or_more_hydrogens": 1, "quench_ps": 13.8, "structure_from_learned_potential": {"lattice_angstrom": [[11.0, 0.0, 0.0], [-5.5, 9.526, 0.0], [0.0, 0.0, 26.42]], "sites_fractional": [["Mo", 0.1608, 0.6741, 0.0574], ["S", 0.8271, 0.3409, 0.9993], ["S", 0.8289, 0.3409, 0.1173], ["Mo", 0.3278, 0.0075, 0.0578], ["S", 0.9938, 0.6733, 0.9992], ["S", 0.9958, 0.6746, 0.117], ["Mo", 0.1597, 0.1723, 0.057], ["S", 0.8278, 0.8405, 0.9996], ["S", 0.8286, 0.8411, 0.1173], ["Mo", 0.3275, 0.5088, 0.057], ["S", 0.9938, 0.1734, 0.9987], ["S", 0.9957, 0.1748, 0.1165], ["Mo", 0.4946, 0.8404, 0.0579], ["S", 0.1608, 0.5079, 0.9981], ["S", 0.1612, 0.5087, 0.1161], ["Mo", 0.4948, 0.3406, 0.0581], ["S", 0.1609, 0.0061, 0.9988], ["S", 0.1612, 0.0081, 0.1165], ["Mo", 0.6617, 0.6754, 0.0586], ["S", 0.3284, 0.3407, 0.9986], ["S", 0.3247, 0.3403, 0.1146], ["Mo", 0.8284, 0.0071, 0.0582], ["S", 0.4961, 0.6752, 0.9989], ["S", 0.4934, 0.6735, 0.1168], ["Mo", 0.6614, 0.1745, 0.0584], ["S", 0.3285, 0.8411, 0.9989], ["S", 0.3273, 0.8405, 0.1165], ["Mo", 0.8293, 0.5078, 0.0587], ["S", 0.4952, 0.1751, 0.9995], ["S", 0.4939, 0.174, 0.1172], ["Mo", 0.9945, 0.84, 0.0581], ["S", 0.6632, 0.5095, 0.0012], ["S", 0.6615, 0.5081, 0.1172], ["Mo", 0.9947, 0.341, 0.0576], ["S", 0.6617, 0.0078, 0.9995], ["S", 0.6612, 0.0072, 0.1171], ["Al", 0.5205, 0.1436, 0.3434], ["O", 0.8754, 0.7719, 0.7635], ["O", 0.6576, 0.9431, 0.8152], ["O", 0.947, 0.9858, 0.6857], ["Al", 0.8172, 0.107, 0.7954], ["O", 0.157, 0.9757, 0.759], ["Ta", 0.8672, 0.2893, 0.7042], ["O", 0.6891, 0.2649, 0.3662], ["O", 0.5307, 0.2532, 0.542], ["Al", 0.9941, 0.9559, 0.7474], ["O", 0.5889, 0.6327, 0.4469], ["Ta", 0.2904, 0.9422, 0.7289], ["O", 0.0896, 0.1817, 0.287], ["O", 0.6487, 0.3162, 0.231], ["O", 0.3684, 0.9777, 0.5857], ["Ta", 0.7004, 0.4994, 0.6555], ["O", 0.6103, 0.4148, 0.8914], ["O", 0.0918, 0.935, 0.5674], ["O", 0.1454, 0.471, 0.3657], ["O", 0.1444, 0.7515, 0.4905], ["Al", 0.5458, 0.3633, 0.2641], ["Ta", 0.0554, 0.2017, 0.6517], ["O", 0.6424, 0.6649, 0.8186], ["O", 0.3787, 0.8266, 0.7008], ["O", 0.6168, 0.0313, 0.5426], ["O", 0.4893, 0.6852, 0.3551], ["O", 0.2672, 0.7522, 0.3212], ["O", 0.8754, 0.7061, 0.446], ["O", 0.3956, 0.0182, 0.4802], ["Al", 0.0206, 0.2877, 0.2589], ["Al", 0.2337, 0.8883, 0.3364], ["Ta", 0.8763, 0.5942, 0.7678], ["O", 0.3412, 0.8965, 0.7927], ["O", 0.9197, 0.7938, 0.8765], ["O", 0.7341, 0.6812, 0.6428], ["O", 0.6002, 0.7723, 0.5199], ["O", 0.7957, 0.7305, 0.3513], ["O", 0.1253, 0.2651, 0.4844], ["O", 0.9022, 0.2564, 0.6385], ["O", 0.9752, 0.5968, 0.825], ["O", 0.0297, 0.265, 0.7175], ["O", 0.7116, 0.9128, 0.6184], ["O", 0.7058, 0.5398, 0.5262], ["Al", 0.3291, 0.6029, 0.845], ["O", 0.4968, 0.4085, 0.6159], ["Ta", 0.2149, 0.4009, 0.5399], ["O", 0.134, 0.0015, 0.4705], ["O", 0.9442, 0.3682, 0.2963], ["Ta", 0.7269, 0.951, 0.5495], ["O", 0.1929, 0.0024, 0.2989], ["Ta", 0.5553, 0.2731, 0.7552], ["O", 0.396, 0.6507, 0.7803], ["O", 0.4036, 0.5049, 0.8699], ["O", 0.4132, 0.4623, 0.5238], ["Al", 0.3316, 0.4619, 0.2462], ["O", 0.3137, 0.7764, 0.4207], ["O", 0.1707, 0.3748, 0.6076], ["O", 0.8524, 0.1526, 0.2362], ["O", 0.6595, 0.8049, 0.7223], ["Al", 0.4459, 0.6163, 0.4857], ["Al", 0.1531, 0.3604, 0.4192], ["O", 0.8304, 0.1278, 0.3453], ["O", 0.5633, 0.0473, 0.299], ["O", 0.7003, 0.4591, 0.7899], ["O", 0.1663, 0.4079, 0.2253], ["O", 0.9891, 0.092, 0.5902], ["Al", 0.9167, 0.6938, 0.3837], ["Al", 0.3948, 0.3976, 0.6692], ["O", 0.5412, 0.4245, 0.7071], ["Ta", 0.4936, 0.9481, 0.8378], ["O", 0.0986, 0.8242, 0.3822], ["Ta", 0.1836, 0.8623, 0.6019], ["O", 0.4127, 0.3621, 0.2226], ["Ta", 0.3043, 0.6515, 0.3726], ["O", 0.9564, 0.4577, 0.7501], ["O", 0.4649, 0.64, 0.2511], ["O", 0.6249, 0.5368, 0.2843], ["O", 0.194, 0.238, 0.3888], ["O", 0.0568, 0.4367, 0.5208], ["O", 0.3069, 0.5266, 0.4377], ["O", 0.5201, 0.0612, 0.8952], ["O", 0.7072, 0.8647, 0.2809], ["O", 0.3888, 0.5555, 0.678], ["O", 0.7807, 0.3172, 0.5002], ["Al", 0.9975, 0.4399, 0.8172], ["O", 0.3365, 0.4056, 0.3086], ["Al", 0.4867, 0.0754, 0.5366], ["O", 0.3088, 0.612, 0.5298], ["Ta", 0.733, 0.0489, 0.2889], ["Al", 0.7144, 0.3873, 0.5406], ["Ta", 0.8867, 0.3563, 0.363], ["O", 0.9106, 0.5348, 0.3715], ["O", 0.8821, 0.2621, 0.8264], ["O", 0.1244, 0.6776, 0.5862], ["Al", 0.7389, 0.8249, 0.7884], ["O", 0.7609, 0.4289, 0.6044], ["Ta", 0.0575, 0.067, 0.5229], ["O", 0.7573, 0.1183, 0.7341], ["Al", 0.4298, 0.3299, 0.5573], ["Al", 0.9122, 0.2824, 0.4899], ["O", 0.5677, 0.1489, 0.7985], ["Ta", 0.2327, 0.9029, 0.4465], ["Ta", 0.2451, 0.2179, 0.325], ["O", 0.8642, 0.8835, 0.5202], ["O", 0.4182, 0.1231, 0.7117], ["O", 0.1622, 0.862, 0.6726], ["O", 0.9642, 0.3122, 0.4248], ["Ta", 0.6358, 0.6915, 0.3152], ["O", 0.8681, 0.5871, 0.6952], ["Ta", 0.5384, 0.4792, 0.8399], ["O", 0.3621, 0.0202, 0.3759], ["O", 0.2357, 0.2393, 0.6712], ["O", 0.1564, 0.4986, 0.8428], ["O", 0.4461, 0.2392, 0.3128], ["Al", 0.7765, 0.8486, 0.665], ["O", 0.2448, 0.2182, 0.5526], ["O", 0.8797, 0.1109, 0.5095], ["O", 0.6995, 0.3197, 0.7028], ["Ta", 0.7424, 0.6955, 0.4892], ["O", 0.8944, 0.9985, 0.7888], ["O", 0.4372, 0.321, 0.7973], ["O", 0.4105, 0.7769, 0.8699], ["Al", 0.1526, 0.6236, 0.5273], ["Ta", 0.454, 0.7132, 0.7171], ["H", 0.4036, 0.3342, 0.1875], ["H", 0.4397, 0.7115, 0.2473], ["H", 0.1071, 0.9646, 0.2797], ["H", 0.7461, 0.3508, 0.2384], ["H", 0.6435, 0.4535, 0.9249], ["H", 0.9287, 0.8136, 0.9122], ["H", 0.9605, 0.7348, 0.8708], ["H", 0.5578, 0.1611, 0.8908]]}, "structure_after_r2scan": {"lattice_angstrom": [[11.0, 0.0, 0.0], [-5.5, 9.526, 0.0], [0.0, 0.0, 26.42]], "sites_fractional": [["Mo", 0.1651, 0.7253, 0.06], ["S", 0.8314, 0.3923, 0.001], ["S", 0.8325, 0.3917, 0.1194], ["Mo", 0.3308, 0.0581, 0.0596], ["S", 0.9982, 0.7249, 0.0015], ["S", 0.9987, 0.7254, 0.1195], ["Mo", 0.164, 0.2252, 0.0593], ["S", 0.8315, 0.8924, 0.0011], ["S", 0.8314, 0.8924, 0.1196], ["Mo", 0.3314, 0.5599, 0.0592], ["S", 0.9973, 0.2251, 0.0005], ["S", 0.9989, 0.2258, 0.1189], ["Mo", 0.4984, 0.8928, 0.0598], ["S", 0.1646, 0.5593, 0.0002], ["S", 0.1653, 0.559, 0.1189], ["Mo", 0.4978, 0.3919, 0.0597], ["S", 0.1635, 0.0574, 0.0006], ["S", 0.1649, 0.0594, 0.1189], ["Mo", 0.6649, 0.7263, 0.0603], ["S", 0.3314, 0.3922, 0.0002], ["S", 0.33, 0.3933, 0.1175], ["Mo", 0.8317, 0.0591, 0.0603], ["S", 0.4993, 0.7268, 0.0005], ["S", 0.4974, 0.7259, 0.1189], ["Mo", 0.6653, 0.2256, 0.0602], ["S", 0.3311, 0.8914, 0.0006], ["S", 0.3316, 0.8924, 0.119], ["Mo", 0.832, 0.5585, 0.0606], ["S", 0.4983, 0.225, 0.0009], ["S", 0.4971, 0.2243, 0.1187], ["Mo", 0.9977, 0.8917, 0.0603], ["S", 0.666, 0.5601, 0.0019], ["S", 0.6641, 0.5584, 0.1194], ["Mo", 0.9987, 0.3923, 0.0597], ["S", 0.6659, 0.0594, 0.001], ["S", 0.6647, 0.0588, 0.1194], ["Al", 0.5252, 0.1294, 0.3425], ["O", 0.8663, 0.7569, 0.7634], ["O", 0.6504, 0.93, 0.8148], ["O", 0.9363, 0.9683, 0.6852], ["Al", 0.8095, 0.0931, 0.7956], ["O", 0.1462, 0.9537, 0.7582], ["Ta", 0.8651, 0.278, 0.704], ["O", 0.6938, 0.2519, 0.3653], ["O", 0.5291, 0.2389, 0.5413], ["Al", 0.9853, 0.9395, 0.7466], ["O", 0.5897, 0.6144, 0.4468], ["Ta", 0.2834, 0.9259, 0.7277], ["O", 0.0945, 0.1697, 0.2851], ["O", 0.6573, 0.3038, 0.2316], ["O", 0.3687, 0.9609, 0.5819], ["Ta", 0.6911, 0.478, 0.6574], ["O", 0.62, 0.4229, 0.8947], ["O", 0.0922, 0.9259, 0.5657], ["O", 0.1479, 0.4567, 0.3638], ["O", 0.1537, 0.7487, 0.493], ["Al", 0.5523, 0.3492, 0.2642], ["Ta", 0.0436, 0.1821, 0.6486], ["O", 0.6354, 0.6541, 0.8185], ["O", 0.3669, 0.8059, 0.7008], ["O", 0.6267, 0.0235, 0.542], ["O", 0.4933, 0.6737, 0.3546], ["O", 0.2689, 0.7371, 0.3206], ["O", 0.8785, 0.6913, 0.4462], ["O", 0.4036, 0.0091, 0.4776], ["Al", 0.0246, 0.2754, 0.2572], ["Al", 0.2363, 0.8741, 0.3353], ["Ta", 0.8729, 0.5821, 0.7681], ["O", 0.3365, 0.8838, 0.7925], ["O", 0.884, 0.7429, 0.887], ["O", 0.7236, 0.6602, 0.6455], ["O", 0.6073, 0.7626, 0.5187], ["O", 0.7974, 0.7163, 0.3518], ["O", 0.1337, 0.2541, 0.4817], ["O", 0.8902, 0.2371, 0.6379], ["O", 0.9628, 0.5776, 0.8272], ["O", 0.027, 0.2537, 0.7148], ["O", 0.7008, 0.8906, 0.6181], ["O", 0.7085, 0.5289, 0.5275], ["Al", 0.3254, 0.5891, 0.8451], ["O", 0.4886, 0.3882, 0.6165], ["Ta", 0.2139, 0.3866, 0.5376], ["O", 0.1361, 0.991, 0.4685], ["O", 0.9467, 0.3566, 0.2941], ["Ta", 0.7365, 0.9421, 0.5501], ["O", 0.1975, 0.9883, 0.2975], ["Ta", 0.5494, 0.2584, 0.7571], ["O", 0.3897, 0.635, 0.7802], ["O", 0.3994, 0.4914, 0.8702], ["O", 0.4133, 0.4476, 0.5239], ["Al", 0.3365, 0.4457, 0.2437], ["O", 0.3096, 0.7593, 0.4202], ["O", 0.1571, 0.3532, 0.6045], ["O", 0.8565, 0.1392, 0.2352], ["O", 0.6492, 0.7898, 0.7222], ["Al", 0.4492, 0.603, 0.4856], ["Al", 0.1568, 0.348, 0.4175], ["O", 0.8384, 0.1179, 0.3439], ["O", 0.5689, 0.0331, 0.2988], ["O", 0.695, 0.4494, 0.7895], ["O", 0.171, 0.3959, 0.2238], ["O", 0.9671, 0.0659, 0.5884], ["Al", 0.9197, 0.681, 0.3837], ["Al", 0.3841, 0.3768, 0.669], ["O", 0.5282, 0.4033, 0.708], ["Ta", 0.4856, 0.9343, 0.8386], ["O", 0.102, 0.8121, 0.3819], ["Ta", 0.1836, 0.8483, 0.5982], ["O", 0.4169, 0.3422, 0.2221], ["Ta", 0.3069, 0.6373, 0.3715], ["O", 0.9543, 0.447, 0.7509], ["O", 0.4717, 0.623, 0.2488], ["O", 0.6301, 0.522, 0.2845], ["O", 0.1975, 0.2258, 0.3868], ["O", 0.0598, 0.4262, 0.5173], ["O", 0.3101, 0.5138, 0.4369], ["O", 0.5035, 0.0437, 0.8963], ["O", 0.7143, 0.8511, 0.2807], ["O", 0.378, 0.5346, 0.6778], ["O", 0.7815, 0.3067, 0.5006], ["Al", 0.9922, 0.4269, 0.8181], ["O", 0.3412, 0.3927, 0.3066], ["Al", 0.4928, 0.0628, 0.5348], ["O", 0.311, 0.5993, 0.5291], ["Ta", 0.7388, 0.0353, 0.2881], ["Al", 0.7129, 0.3744, 0.5411], ["Ta", 0.8916, 0.3444, 0.3612], ["O", 0.9155, 0.523, 0.3708], ["O", 0.8785, 0.2485, 0.8263], ["O", 0.1218, 0.6606, 0.5859], ["Al", 0.7286, 0.8123, 0.7874], ["O", 0.7527, 0.4104, 0.6057], ["Ta", 0.0589, 0.0541, 0.5197], ["O", 0.7548, 0.1079, 0.7339], ["Al", 0.4259, 0.3127, 0.5573], ["Al", 0.9114, 0.2712, 0.4882], ["O", 0.5661, 0.1346, 0.7993], ["Ta", 0.2391, 0.8916, 0.4452], ["Ta", 0.2493, 0.2049, 0.3233], ["O", 0.8673, 0.8726, 0.5179], ["O", 0.4127, 0.1082, 0.7133], ["O", 0.1655, 0.8578, 0.6685], ["O", 0.9673, 0.3005, 0.4236], ["Ta", 0.6387, 0.6766, 0.3146], ["O", 0.863, 0.5704, 0.6958], ["Ta", 0.5384, 0.4702, 0.8414], ["O", 0.3658, 0.0053, 0.375], ["O", 0.2237, 0.2191, 0.6688], ["O", 0.1521, 0.4876, 0.843], ["O", 0.4507, 0.2251, 0.3124], ["Al", 0.7658, 0.8294, 0.6652], ["O", 0.2396, 0.2033, 0.553], ["O", 0.8874, 0.1022, 0.5064], ["O", 0.694, 0.3076, 0.7044], ["Ta", 0.744, 0.6817, 0.4888], ["O", 0.8875, 0.9844, 0.7885], ["O", 0.4361, 0.3049, 0.8015], ["O", 0.4055, 0.7626, 0.87], ["Al", 0.1557, 0.6124, 0.5268], ["Ta", 0.4435, 0.6934, 0.7164], ["H", 0.4177, 0.3159, 0.1873], ["H", 0.4557, 0.6978, 0.2387], ["H", 0.1151, 0.9524, 0.2765], ["H", 0.7541, 0.3364, 0.2392], ["H", 0.6663, 0.4817, 0.9239], ["H", 0.956, 0.827, 0.903], ["H", 0.9317, 0.6944, 0.8746], ["H", 0.5431, 0.1442, 0.8942]]}, "definitions": "The barrier for holes is the channel's valence edge less the insulator's, and that for electrons is the insulator's conduction edge less the channel's. By our own rule, the glass's valence edge passes over one filled level for every 20 anions, which in oxides usually puts it 0.2 to 0.7 eV under the highest, and with nitrogen can put it further. Its conduction edge passes over up to as many empty levels that are spread over fewer than ten atoms.", "run_times": ["r²SCAN and HSE06 on the channel in our DFT code, 2 runs (3 to 12 atoms): 8 to 30 s each on 16 vCPUs (AMD EPYC, Intel Xeon).", "melt, quench and vibrations of the glass with PET-MAD, 6 runs (108 atoms): 1,697 to 1,790 s each on 4 vCPUs (AMD EPYC).", "r²SCAN relaxation of the glass in our DFT code, 6 runs (108 atoms): 125 to 575 s each on 16 vCPUs (AMD EPYC).", "levels of the glass in our DFT code, once with HSE06 and twice with dielectric-dependent PBE0, 6 runs (108 atoms): 189 to 618 s each on 16 vCPUs (AMD EPYC, Intel Xeon).", "melt and quench of the film with PET-MAD, 16 runs (132 atoms): 754 to 1,590 s each on 4 vCPUs (Intel Xeon).", "relaxation of the sheet on the film with PET-MAD and D3, 16 runs (168 atoms): 228 to 507 s each on 4 vCPUs (AMD EPYC, Intel Xeon).", "r²SCAN+rVV10 relaxation of the stack in our DFT code, 16 runs (168 atoms): 55 to 116 s each on 16 vCPUs (AMD EPYC, Intel Xeon)."]}